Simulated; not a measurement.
{"material": "Pm-3m ZrIr₃(110) on Cmcm SrSn(111)", "family": "joints between two conductors", "design": {"substrate": "SrSn", "film": "ZrIr3", "fit": 1}, "method": "One abrupt interface between two stoichiometric slabs in vacuum, at 0 K, with the film strained to the substrate. Indices are on the axes of each space group's standard setting. Each crystal was relaxed beforehand in r²SCAN+rVV10 in VASP. The learned potential PET-MAD ranked its faces and endings, and with D3 chose the arrangement, and but for magnetic metals and some other magnets set the film's thinning and inner displacements and each slab's far face, which DFT holds as they are. r²SCAN+rVV10 in our DFT code (PAW, 480 eV, dipole correction) relaxed up to 6 Å on each side of the interface, and the same atoms of each slab alone, for up to three pairs of endings. The values are those of the pair with the highest work of separation less the cost of its two cuts, which is the potential's less what the bare slabs gain in DFT.", "check_against_measurements": {"summary": "The works were compared with published values for 30 pairs. The 6 pairs of solid elements, whose values rest on estimated surface energies, were 0.27 J/m² off (root mean square), but the 24 of a metal on a carbide, nitride or boride, mostly measured as liquid drops and then raised by 28% (the median by which the solid metals' calculated surface energies exceed their liquids' measured surface tensions), were 1.3 J/m² too high on average, and their differences hardly beat predicting none (1.15 against 1.26 J/m²). The work functions of 41 faces, nearly all of elements, were 0.31 eV off, and 0.11 eV too low on average. Works between other compounds, and the distance, are unchecked. About a fifth of the library was added after this comparison: most of its magnets, ordered alloys and semimetals, every crystal of over 24 atoms, and those with Pr, Nd or a noble gas.", "properties": {"work of separation": {"bar": "missed, with an error in a change of 1.18 J/m², against a bar of 0.45 and 1.44 for predicting no change", "least_change_taken_as_resolved": "1.45 J/m²"}, "contact potential": {"bar": "missed, with an error in a change of 0.41 eV, against a bar of 0.30 and 0.82 for predicting no change", "least_change_taken_as_resolved": "0.45 eV"}}}, "warnings": ["Nothing tests how far the two crystals would react in time, or whether this interface could be grown. Other faces, endings or oxygen contents can give very different values."], "substrate": {"formula": "SrSn", "space_group": "Cmcm", "lattice_lengths_A": [5.071, 12.067, 4.5], "face": "(111)", "cells_in_the_ending": 1, "outer_planes_before_relaxing": "SrSn, SrSn at 1.0 Å", "on_the_relaxed_bare_face": "each element's outermost atom lies at a depth of 0.0 Å for Sn and 0.1 Å for Sr", "bare_work_function_eV": 3.46}, "film": {"formula": "ZrIr3", "space_group": "Pm-3m", "lattice_lengths_A": [3.943, 3.943, 3.943], "face": "(110)", "cells_in_the_ending": 1, "outer_planes_before_relaxing": "Ir₂, ZrIr at 1.4 Å, Ir₂ at 2.8 Å", "on_the_relaxed_bare_face": "each element's outermost atom lies at a depth of 0.0 Å for Ir and 1.3 Å for Zr", "note": "The lattice lengths are the unstrained crystal's, and the bare levels the strained film's.", "bare_work_function_eV": 4.83}, "fit": "2 cells of ZrIr₃(110) on 1 of SrSn(111), with [1-1-1] along [1-10], in 42.5 Å² and 56 atoms; the film is strained by +1.3% and −4.7% in the plane and +0.8% along its normal", "values": {"work_of_separation_J_per_m2": 3.15, "shortest_distance_across_A": 2.59, "contact_potential_eV": 1.37}, "standard_errors": {}, "definitions": {"work_of_separation_J_per_m2": "The energy to part the interface into two relaxed slabs, with the film still strained.", "shortest_distance_across_A": "The shortest distance between an atom of the substrate and one of the film.", "contact_potential_eV": "The film's work function less the substrate's, on the bare faces that join."}, "search": ["the learned potential PET-MAD, with D3's dispersion, relaxed 32 placings of 2 pairs of endings, and has a work of separation of 3.25 J/m² for this one", "SrSn ends, before relaxing and in one cell of its face, in SrSn, SrSn at 1.0 Å", "ZrIr₃ ends, before relaxing and in one cell of its face, in Ir₂, ZrIr at 1.4 Å, Ir₂ at 2.8 Å"], "other_endings": ["in the same DFT with ZrIr₃ ending in ZrIr, Ir₂ at 1.4 Å, ZrIr at 2.8 Å, which ranks 1.27 J/m² behind: contact potential +0.45 eV and work of separation 1.89 J/m², with a bare work function of 3.91 eV for ZrIr₃ and Ir–Sn nearest across (its joined cell's furthest atom, of Sn, moved 0.47 Å)"], "bonding": "shortest distance across 2.59 Å (Ir–Sn, the film's atom first); contacts within 1.17 times their covalent radii and 0.7 Å of both atoms' shortest: Ir–Sn 9.4 per nm² at 2.59–2.75 Å, Ir–Sr 18.8 per nm² at 2.99–3.49 Å", "structure": {"cell_A": [[6.545, 0.0, 0.0], [1.964, 6.488, 0.0], [0.0, 0.0, 38.4]], "symbols": "Sn Sr Sr Sn Sn Sr Sr Sn Sn Sr Sr Sn Sn Sr Sr Sn Zr Ir Ir Ir Zr Ir Ir Ir Zr Ir Ir Ir Zr Ir Ir Ir Zr Ir Ir Ir Zr Ir Ir Ir Zr Ir Ir Ir Zr Ir Ir Ir Zr Ir Ir Ir Zr Ir Ir Ir", "substrate_atoms": 16, "positions_from_the_learned_potential_A": [[5.71, 4.01, 6.73], [5.37, 0.59, 6.87], [2.38, 3.19, 7.56], [4.08, 6.2, 7.7], [3.76, 0.78, 9.91], [5.45, 3.83, 10.12], [2.41, 6.35, 10.83], [2.11, 2.92, 11.03], [3.77, 3.92, 13.27], [3.43, 0.5, 13.36], [6.98, 3.05, 13.92], [2.12, 6.12, 14.24], [1.61, 0.82, 16.76], [3.11, 3.9, 16.98], [4.9, 0.21, 17.16], [6.38, 3.26, 17.03], [4.95, 5.31, 31.67], [2.82, 3.69, 31.56], [2.91, 1.25, 30.36], [2.74, 6.12, 30.36], [2.82, 3.69, 28.87], [4.95, 5.31, 28.95], [2.75, 6.12, 27.49], [2.89, 1.25, 27.49], [4.94, 5.31, 26.1], [2.82, 3.69, 26.1], [2.9, 1.26, 24.69], [2.74, 6.12, 24.69], [2.82, 3.69, 23.28], [4.94, 5.31, 23.28], [2.74, 6.12, 21.9], [2.9, 1.25, 21.9], [4.94, 5.31, 20.43], [2.83, 3.7, 20.46], [2.88, 1.31, 19.13], [2.74, 6.14, 19.09], [0.69, 2.07, 31.67], [5.11, 0.44, 31.56], [7.16, 4.5, 30.36], [5.03, 2.88, 30.36], [5.11, 0.45, 28.87], [0.69, 2.07, 28.95], [5.04, 2.88, 27.49], [7.15, 4.5, 27.49], [0.69, 2.07, 26.1], [5.11, 0.45, 26.1], [7.15, 4.5, 24.69], [5.03, 2.88, 24.69], [5.11, 0.45, 23.28], [0.69, 2.06, 23.29], [5.03, 2.89, 21.92], [7.15, 4.5, 21.92], [0.69, 2.06, 20.49], [5.1, 0.43, 20.45], [7.22, 4.49, 19.18], [5.01, 2.81, 19.19]], "relaxed_positions_A": [[5.71, 4.01, 6.73], [5.37, 0.59, 6.87], [2.38, 3.19, 7.56], [4.08, 6.2, 7.7], [3.76, 0.78, 9.91], [5.45, 3.83, 10.12], [2.41, 6.35, 10.83], [2.11, 2.92, 11.03], [3.77, 3.93, 13.24], [3.4, 0.5, 13.42], [6.98, 3.03, 13.95], [2.08, 6.11, 14.24], [1.64, 0.79, 16.72], [3.11, 3.89, 16.98], [4.92, 0.2, 17.17], [6.4, 3.23, 17.07], [4.96, 5.32, 31.68], [2.83, 3.7, 31.56], [2.92, 1.26, 30.37], [2.75, 6.14, 30.37], [2.83, 3.7, 28.88], [4.96, 5.32, 28.96], [2.76, 6.14, 27.5], [2.9, 1.27, 27.5], [4.95, 5.32, 26.11], [2.83, 3.7, 26.11], [2.91, 1.27, 24.7], [2.75, 6.13, 24.7], [2.83, 3.7, 23.3], [4.95, 5.32, 23.29], [2.74, 6.14, 21.91], [2.91, 1.26, 21.9], [4.95, 5.32, 20.48], [2.83, 3.72, 20.45], [2.87, 1.31, 19.12], [2.76, 6.15, 19.07], [0.7, 2.08, 31.68], [5.12, 0.46, 31.56], [7.17, 4.51, 30.37], [5.04, 2.89, 30.37], [5.12, 0.46, 28.88], [0.7, 2.08, 28.96], [5.05, 2.89, 27.5], [7.15, 4.51, 27.5], [0.7, 2.08, 26.11], [5.12, 0.46, 26.11], [7.16, 4.51, 24.7], [5.04, 2.89, 24.7], [5.11, 0.46, 23.29], [0.7, 2.08, 23.3], [5.03, 2.91, 21.93], [7.16, 4.51, 21.92], [0.69, 2.07, 20.52], [5.11, 0.44, 20.45], [7.23, 4.51, 19.19], [5.0, 2.82, 19.21]], "largest_force_eV_per_A": 0.011}, "run_times": ["structure search with the learned potential PET-MAD and D3 (56 atoms): 162 s on 16 vCPUs (AMD EPYC).", "r²SCAN+rVV10 relaxation of a slab in our DFT code, 5 runs (16 to 56 atoms): 41 to 298 s each on 16 vCPUs (Intel Xeon).", "r²SCAN+rVV10 single point of a slab in our DFT code, 5 runs (16 to 56 atoms): 48 to 425 s each on 16 vCPUs (Intel Xeon)."]}